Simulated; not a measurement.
{"formula": "SrCoGa6", "space_group": "P4/mmm", "property": "optical response and colour of a metal", "method": {"name": "r²SCAN", "program": "dft", "known_error": "In our tests on 21 metals, its reflectance near 633 nm missed the measured one by 4 percentage points in the median, but by 19 to 28 in copper, TiN and AuAl₂, and in an earlier test by 38 in VN."}, "notes": ["The spectrum is that of independent particles, without local fields or spin–orbit coupling. The free electrons' damping isn't calculated, but taken as 0.1 eV. The transitions between bands are smeared by 0.1 eV, and their lifetimes, which would smooth peaks and dips, are left out.", "A reflectance is a flat surface's at normal incidence, and the colour is that of its mirror reflection in daylight. They and ε are means over polarisations. The film is free-standing and has that mean ε, and the sunlight is AM1.5G. The sphere is far smaller than the wavelength, and a value for a range is a mean over photon energy. The dip is the lowest clear local minimum from 390 to 750 nm, and its place is only rough.", "The lowest plasmon is taken as the first energy at which ε₁ rises through zero with an ε₂ under 2, or under 5 if that zero is sharp. The strongest peak of energy loss can lie far higher. Over 8 eV ε₁ often grazes zero, so the plasmon can be many eV wide, and another zero could have counted. Its energy hasn't been tested against measurement.", "The remaining notes are on the crystal's structure and ground state.", "r²SCAN puts the magnetic metals Cr, Fe and Co too low in energy beside many of their compounds, so one that has been made can seem unstable, most of all where that element is among its competing phases."], "structure": {"cell": {"a": 4.215, "c": 8.201}, "sites": [["Sr", "1a", 0, 0, 0], ["Co", "1b", 0, 0, 0.5], ["Ga", "2h", 0.5, 0.5, 0.1514], ["Ga", "4i", 0, 0.5, 0.3422]], "relaxed_in": "r²SCAN", "starting_structure": "a calculated one from the Alexandria database"}, "values": {"unscreened_plasma_energy_of_free_electrons_eV": 4.91, "least_unscreened_plasma_energy_over_polarisations_eV": 4.04, "polarisation_of_plasmon_and_onset": "across c", "lowest_plasmon_eV": 13.92, "interband_onset_eV": null, "reflectance_percent": {"450 nm": 55, "550 nm": 54, "633 nm": 52, "650 nm": 52}, "permittivity_at_633_nm": {"ε1": 0.19, "ε2": 20}, "dip_in_reflectance": {"wavelength_nm": 670, "reflectance_percent": 52}, "interband_ε2": {"0.5 eV": 79, "0.75 eV": 53, "1 eV": 34, "1.25 eV": 24, "1.5 eV": 19, "2 eV": 19, "3 eV": 19, "5 eV": 7.2}, "colour_CIELAB": {"L*": 78, "a*": 0, "b*": -2, "C*": 2}, "sunlight_absorbed_by_an_opaque_piece_percent": 38, "daylight_through_a_10_nm_film_percent": 22, "width_of_hyperbolic_range_eV": 0.0, "absorption_of_a_small_sphere_in_water_um2_per_um3": {"400 to 700 nm": 13, "700 to 1350 nm": 6.0}, "mean_interband_ε2_from_800_to_2500_nm": 39}, "ground_state": {"method": "r²SCAN", "program": "dft", "energy_above_hull_meV_per_atom": 60, "magnetic_order": "none"}, "notes_on_the_results": {"notes": ["The free electrons' plasma energy is 4.91 eV (5.3 across c and 4.0 along c). The plasmon is given for light polarised across c, where the crystal conducts best. That polarisation's ε₁ first rises through zero at 1.65 eV, but with an ε₂ of 19 that is too damped to count as a plasmon. The lowest zero that is sharp, or has little loss, is the plasmon at 13.92 eV.", "For light polarised across c, the ε₂ of the transitions between bands is already over 1 at 0.3 eV, the lowest energy that is looked at, so no onset is given. A clear window, in which it stays under 1 just above the plasmon, is looked for only where the plasmon lies under 5 eV.", "At 633 nm, by axis, ε is −1.7 + 24i across c and 4.0 + 13i along c. Depending on the polarisation, it reflects 58% across c and 42% along c, a contrast of 16 points.", "The absorption of a small sphere of it in water has no strong, clear peak between 0.5 and 5 eV, but rises to 67 μm² per μm³ by 5 eV. The sphere's plasmon needs ε₁ near −3.5 and a small ε₂.", "From 1.89 eV to 2.71 eV, ε₁ is negative for one polarisation and positive for another, and that is the widest of several such stretches. But to count as hyperbolic it has to be larger in size than ε₂ in both, and no such range is 0.05 eV wide. Within that stretch it comes nearest at 2.32 eV, where ε is −3.0 + 19i across c and 8.5 + 21i along c."]}, "run_times": {"this_property": ["r²SCAN single point with independent-particle optics (8 atoms, 400 k-points, 100-point k-mesh for the optics, 107 bands, k·p interpolation between the k-points): 61 s on 4 vCPUs (AMD EPYC)."]}}